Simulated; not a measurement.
{"formula": "Ba2CaReO6", "space_group": "P-1", "property": "magnetic ordering temperature, exchange couplings and magnons", "method": {"name": "r²SCAN fit to collinear orders' energies, with a classical Monte Carlo", "program": "The DFT code and UppASD 6.0.2", "known_error": "On insulators in our tests, it came within a quarter of the measured ordering temperature for 8 of 17, and was mostly too high."}, "notes": ["These values belong to the calculated collinear order, which may well not be the real one, and another order would have others.", "The couplings are from the energies of collinear orders, with the relaxed crystal held. 17 runs were made, in cells of up to 40 atoms. The k-meshes have 36 to 75 points.", "The model leaves out anisotropy, which can hold a collinear order against a small gain.", "The Curie–Weiss temperature is much rougher than an ordering temperature, and can have the wrong sign where couplings compete.", "A coupling's neighbours are the number of such pairs that an atom of its first site has, on average.", "With the same couplings, quantum spins S would have mean-field and Curie–Weiss temperatures (S + 1)/S times as large as these classical ones.", "The values leave out spin–orbit coupling.", "The remaining notes are on the crystal's structure and ground state.", "The crystal's structure is within 0.1 Å of space group R-3.", "The ground state's two gaps alone don't show whether spin–orbit coupling has inverted the bands.", "The magnetic orders were compared without spin–orbit coupling, which is strong on Re, and can change which is lowest.", "r²SCAN can choose the wrong magnetic order, or give one to a crystal that really has none."], "caution": "Some of these results are doubtful; see the notes after them.", "values": {"neel_temperature_K": null, "mean_field_temperature_K": null, "curie_weiss_temperature_K": 86, "model_keeps_the_order": false, "magnon_bandwidth_meV": null, "mean_spins_with_what_they_induce_μB": {"Re": 1.0}, "chief_couplings": [{"pair": "Re–Re", "distance_Å": 5.9, "neighbours": 6, "spins": "33% opposed", "J_meV": 3.75}, {"pair": "Re–Re", "distance_Å": 5.94, "neighbours": 6, "spins": "67% opposed", "J_meV": 2.54}, {"pair": "Re–Re", "distance_Å": 8.37, "neighbours": 2, "spins": "opposed", "J_meV": -7.74}]}, "structure": {"cell": {"a": 5.902, "b": 5.903, "c": 5.905, "alpha": 60.42, "beta": 60.38, "gamma": 60.36}, "sites": [["Ba", "2i", 0.2501, 0.2501, 0.2503], ["Ca", "1a", 0, 0, 0], ["Re", "1h", 0.5, 0.5, 0.5], ["O", "2i", 0.2517, 0.2912, 0.7331], ["O", "2i", 0.2704, 0.7508, 0.7061], ["O", "2i", 0.2903, 0.7276, 0.2528]], "relaxed_in": "r²SCAN", "starting_structure": "a measured one from the Crystallography Open Database"}, "ground_state": {"method": "r²SCAN", "program": "dft", "energy_above_hull_meV_per_atom": 0, "magnetic_order": "antiferromagnetic", "kind_of_order_is_decided_in_this_method": false}, "notes_on_the_results": {"notes": ["They are fitted to E = −Σ J e·e over pairs of unit vectors, so a positive J favours parallel spins. There are 7 couplings, out to 8.4 Å, which take in those of longer bonds. The fit misses the energies by 1.1 meV per spin, where those energies span 26 meV per spin. So large a misfit could hide weak couplings that matter, so the results are rough. One of the orders lies 3.6 meV per spin below the calculated order.", "All of one atom's couplings add up to: Re +16.8 meV. In such a sum each counts as positive where it favours this order. In the model, parallel spins lie 2.7 meV per spin below this order, with the structure held.", "Cooled in UppASD, the model ends in a spiral or canted state, 8.3 meV per spin below this order. That gain is 49.7% of the cooled state's energy. In that state the Re–Re pairs at 5.90 Å that are opposed in this order have a mean cosine of +0.49, and the Re–Re pairs at 5.94 Å that are opposed in this order have a mean cosine of +0.64.", "In a classical Monte Carlo (UppASD) the cooled state orders at 86 K, against 127 K in mean field. Since that state isn't the collinear order that was calculated, neither of its temperatures is given as a value.", "The remaining notes are on the crystal's structure and ground state.", "The crystal's relaxation began in space group I4/m with 10 atoms in the primitive cell, and didn't keep that symmetry.", "Without a U, the gap in r²SCAN of a compound with moments on an open d shell can be several times too narrow."]}, "run_times": {"this_property": ["r²SCAN single point, 17 runs (spin-polarised): from 14 s (20 atoms, 75 k-points) to 39 s (40 atoms, 36 k-points) on 16 vCPUs (AMD EPYC), summing to 6.8 min.", "UppASD, classical Heisenberg Monte Carlo temperature scan with the model's ground state (2 spins and 14 couplings per cell, supercells of some thousands of spins): 35 s on 16 vCPUs (AMD EPYC).", "Together these used 2.0 vCPU-hours."]}}